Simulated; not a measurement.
{"formula": "Na3Cd2FeO6", "space_group": "C2/m", "property": "altermagnetism and spin splitting", "method": {"name": "r²SCAN+U (U = 2.5 eV on Fe)", "program": "dft", "known_error": "Its classing of a given order agreed with a second analysis for all 137 antiferromagnets in our tests, so it is as sure as the calculated order and structure."}, "notes": ["These values belong to the calculated collinear order, which may well not be the real one, and another order would have others.", "The remaining notes are on the crystal's structure and ground state.", "In our tests on oxides, the gap in r²SCAN with a U missed measured ones by 0.5 eV on average, and was about as often too wide as too narrow.", "r²SCAN+U can choose the wrong magnetic order, or give one to a crystal that really has none."], "values": {"is_altermagnet": false, "largest_spin_moment_within_a_sphere_μB": 2.96}, "structure": {"cell": {"a": 5.59, "b": 9.649, "c": 5.654, "beta": 109.89}, "sites": [["Na", "2a", 0, 0, 0], ["Na", "4g", 0, 0.3372, 0], ["Cd", "4h", 0, 0.1673, 0.5], ["Fe", "2d", 0, 0.5, 0.5], ["O", "4i", 0.288, 0, 0.7001], ["O", "8j", 0.2107, 0.3588, 0.7116]], "relaxed_in": "r²SCAN+U (U = 2.5 eV on Fe)", "starting_structure": "a calculated one from the Alexandria database"}, "ground_state": {"method": "r²SCAN+U", "program": "dft", "energy_above_hull_meV_per_atom": 24, "magnetic_order": "antiferromagnetic"}, "notes_on_the_results": {"notes": ["In the calculated order, spins are opposed in 2/3 of the Fe–Fe pairs at 5.58 Å and in none at 5.65 Å. The real crystal's pattern can be another.", "It isn't an altermagnet, since a translation takes one spin's atoms to the other's, which makes the two spins' bands the same at every k-point. None of the orders that were searched is one."]}}